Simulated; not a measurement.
{"formula": "SmGa6", "space_group": "P4/nbm", "property": "electric field gradients and quadrupole couplings", "method": {"name": "r²SCAN", "program": "our DFT code", "known_error": "In our tests on 74 crystals, 83 quadrupole couplings of various elements lay typically 10% from the measured ones, and within 25% four times in five, though small ones can be far off."}, "notes": ["The gradients are for atoms at rest. Vzz is the tensor's principal value of largest size. A coupling is the size of eQVzz/h, for the isotope's tabulated quadrupole moment Q (Stone, IAEA, INDC(NDS)-0833, 2021). A site's number counts its element's sites in the structure's order.", "In our tests on five metals of lanthanides with 4f in the core, each relaxed in both codes, our DFT code's and VASP's gradients at atoms other than the lanthanide and Pt differed by up to a quarter, and small ones and their asymmetries by more.", "Any hyperfine field from the 4f moments of Sm is left out.", "The remaining notes are on the crystal's structure and ground state.", "Sm is calculated as trivalent, with its 4f electrons held in the core, so their moment and levels are left out. Its PAW file is pslibrary's, regenerated with an added f projector that was set by agreement with VASP."], "structure": {"origin_choice": 2, "cell": {"a": 5.973, "c": 7.562}, "sites": [["Sm", "2c", 0.75, 0.25, 0], ["Ga", "4g", 0.25, 0.25, 0.161], ["Ga", "8m", 0.0528, 0.9472, 0.3473]], "relaxed_in": "r²SCAN", "starting_structure": "a calculated one from the Materials Project"}, "values": {"sites": {"Sm": {"Vzz_1e21_V_per_m2": null}, "Ga1": {"Vzz_1e21_V_per_m2": -0.62, "asymmetry": 0.0, "Vzz_axis": "along c (towards a neighbouring Ga)", "isotope": "69Ga", "quadrupole_coupling_size_MHz": 2.55, "highest_NQR_line_MHz": 1.27}, "Ga2": {"Vzz_1e21_V_per_m2": -10.0, "asymmetry": 0.62, "Vzz_axis": "towards a neighbouring Ga", "isotope": "69Ga", "quadrupole_coupling_size_MHz": 41.4, "highest_NQR_line_MHz": 22.0}}}, "ground_state": {"method": "r²SCAN", "program": "our DFT code", "energy_above_hull_meV_per_atom": 0, "magnetic_order_without_4f_moments": "none"}, "notes_on_the_results": {"notes": ["In 10²¹ V/m², Vzz comes out as −3.14 (asymmetry 0.00) at Sm. That isn't given as a value, since the 4f electrons are frozen as a round shell, which leaves out their own gradient.", "By Löwdin's projections, Ga1's p orbital along the axis of Vzz holds 0.76 electrons, and the two across it 0.78 each on average; Ga2's p orbital along the axis of Vzz holds 0.78 electrons, and the two across it 0.58 each on average. These counts move charge from anions to cations, so they compare only between sites with like neighbours, and to about 0.03 electron. In our tests such counts followed large changes of a gradient, but not always those of about 10%."]}, "run_times": {"this_property": ["Our DFT code, r²SCAN single point with electric field gradients (14 atoms, 720 k-points): 15 s on 16 vCPUs (AMD EPYC).", "Our DFT code, r²SCAN single point with electric field gradients (14 atoms, 360 k-points): 31 s on 4 vCPUs (AMD EPYC).", "Our DFT code, r²SCAN single point (14 atoms, 360 k-points): 51 s on 4 vCPUs (AMD EPYC).", "Together these used 9.5 vCPU-minutes."]}}